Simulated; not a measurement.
{"formula": "BN", "crystal": "cubic BN", "space_group": "F-43m", "property": "how much a point defect lowers the lattice thermal conductivity", "of": {"defect": "Sb on B's site", "site": "4a (0, 0, 0)", "charge": 0, "unpaired_electrons": 0, "guest's_distance_from_that_site_in_r²SCAN_Å": 0.29, "masses_amu": {"Sb": 121.8, "B": 10.8}, "1e20_per_cm3_as_percent_of_the_atoms": 0.059}, "series": ["Defects on B's site in cubic BN, at a charge of 0, as scatterers of heat", "Sb on B's site in cubic BN, at each charge, as a scatterer of heat", "Sb on B's site in different crystals, at a charge of 0, as a scatterer of heat"], "method": {"programs": "VASP 6.6.1 for the forces, phono3py 4.13 for three-phonon scattering and the Boltzmann equation, FourPhonon 1.3 for four-phonon scattering, and our own scripts for the sum over the three lowest branches, isotope scattering (by Tamura's formula), relaxations, force constants and T-matrix", "steps": ["The defect's spin and starting structure were taken from a separate search of ours in VASP, among several structures. By that search's energies in r²SCAN, set against HSE06's band edges, this is its stable charge for Fermi levels from 4.77 to 5.79 eV above the valence-band top, in a gap of 5.79 eV.", "It was relaxed in r²SCAN in supercells of 64 and 216 sites, and from r²SCAN's structure in HSE06 and in PBEsol in 64, each at that method's own lattice constants. Since one k-point can distort a defect in the small supercell, r²SCAN relaxed it there with 4 symmetric ones, and the force that one alone then leaves was taken out of the other two methods' relaxations. Its distances and stretching constants are given for the large supercell in r²SCAN, and for the small one in the other two.", "In each of those, force constants were calculated for the guest and its first neighbours, and for any far-moved or spin-bearing atoms and their neighbours, by moves of ±0.02 Å, with symmetry used for equivalent atoms. In r²SCAN's small supercell that was done for the nearest 17 atoms, out to about the second neighbours, and every method takes the outer ones' part from there. HSE06 and PBEsol take the change from the small supercell to the large one from r²SCAN. Further out, to about 7 Å, the change in the force constants comes from the defect's strain and the pure crystal's third-order constants.", "Each phonon's rate of scattering is the T-matrix's, which holds to all orders for one defect in an endless crystal (after Mingo and others, 2010). It's averaged over the defect's orientations, multiplied by the concentration, and added to the phonon's other rates. A rate that is given for a frequency is a weighted mean over the phonons within about 12% of it, each scaled to it as the fourth power (or within about 20% and as the square, for the pure crystal's). So near a sharp resonance it can be far from the rate at that very frequency. Mass and bonds interfere, so their separate parts don't add up to the whole. A resonance here is a frequency at which one scattering channel's phase shift rises through an odd multiple of π/2, where that channel scatters as strongly as it can. It may be sharp or very broad, and is counted only if the shift goes on by at least 0.1π before it falls back. The shifts are found with the crystal's spectrum smoothed over about 0.2% of its highest frequency, so a resonance that needs a sharper feature of that spectrum, such as a flat band's edge, isn't counted. In 200 tests on coarser grids of frequencies and wavevectors, 96% gave the same result within 3%. In the others the lowest resonance moved by up to 60%, or was found on only one grid.", "The pure crystal was relaxed in each method, at 0 K and with no thermal expansion. HSE06's was relaxed in r²SCAN with the hybrid's change in the forces and stress added, as found in a supercell of 64 atoms.", "Its harmonic force constants come from moving each atom by ±0.02 Å, in r²SCAN in a supercell of 216 atoms. HSE06's and PBEsol's are those, plus the method's own difference from r²SCAN in 64 atoms. Each supercell has one k-point, away from Γ, and a cutoff of 420 eV. The dipoles' long-range part has VASP's Born charges in PBEsol, and the electronic permittivity in r²SCAN from our DFT code. It's multiplied by 0.97 in HSE06 and 0.83 in PBEsol, as fitted to their distant force constants.", "Its third- and fourth-order constants were fitted to the forces in small, randomly shaken supercells, in r²SCAN and in PBEsol. HSE06 has no fit of its own. It takes r²SCAN's, with the third order multiplied by 1.06, the ratio of the two methods' cubic forces in one shaken supercell.", "The conductivity is the lattice's alone, with three-phonon, four-phonon and natural isotope scattering, and is a mean over directions unless one is named. Relaxation times were summed over a mesh of 29,791 wavevectors, except in the three lowest branches, which our own script summed over 6,000 distinct ones that crowd towards Γ. There the three- and four-phonon rates are interpolated, with the three-phonon ones near Γ calculated on meshes two and four times as fine. For longer waves than were calculated, both are taken to fall as the square of the frequency. What the full solution of the Boltzmann equation adds to the relaxation times' result was taken from a mesh of 9,261 wavevectors, and the tunnelling between branches was added."], "known_error": "This method missed our pass mark against measurements at 300 K. For 11 impurities that give few free carriers, r²SCAN's added thermal resistivity is typically off by a factor of 1.6, either way, where the mark was 1.5. The worst three are off by 2.5 to 3, and the conductivity itself typically by 22%. Of 21 pairs of their samples that differ clearly, 15 are in the right order. A twelfth impurity gave no result. The change in the force constants is cut off beyond the nearest atoms, in every method alike. Against r²SCAN's own forces for a frozen sound wave, on ten dopants, that put the bonds' part of the scattering off by about 10% in the middle of the acoustic band, and by a typical factor of 1.5 (2.7 at worst) at the lowest frequencies tested, either way. Against published calculations of 12 defects, r²SCAN's added resistivity is within 40% for nine. For three shallow dopants it's about two to four times smaller than theirs, which we haven't explained."}, "results": {"r²SCAN": {"mean_conductivity_at_300_K_W_per_m_K": {"pure": 788, "1e17 per cm³": 780, "1e18 per cm³": 729, "1e19 per cm³": 517, "1e20 per cm³": 198, "1e21 per cm³": 51.4}, "defects_per_cm3_that_lower_it_by": {"a tenth": 1.5e+18, "half": 2.3e+19}, "with_1e20_defects_per_cm3": {"fall_at_300_K_percent": 75, "added_thermal_resistivity_at_300_K_m_K_per_kW": 3.8, "conductivity_at_300_K_with_part_of_the_scattering_W_per_m_K": {"the change of mass alone": 319, "the change of the bonds alone": 270}, "other_conductivities_W_per_m_K": {"at 200 K": {"pure": 1530, "with_defects": 258}, "at 400 K": {"pure": 588, "with_defects": 190}, "at 600 K": {"pure": 414, "with_defects": 177}, "with boundaries that limit free paths to 20 nm, at 300 K": {"pure": 67.5, "with_defects": 47.9}, "with boundaries that limit free paths to 100 nm, at 300 K": {"pure": 216, "with_defects": 95.1}, "with boundaries that limit free paths to 1000 nm, at 300 K": {"pure": 535, "with_defects": 136}}, "below_which_half_of_the_heat_is_carried_by_relaxation_times_at_300_K": {"frequency_THz": {"pure": 11}, "free_path_nm": {"pure": 270}}, "mean_scattering_rates_of_phonons_at_300_K_per_ns": {"3 THz": {"by_the_defects": 4.4, "by_their_mass_alone": 2.8, "by_their_bonds_alone": 0.89, "in_the_pure_crystal": 5.4}, "4 THz": {"by_the_defects": 29, "by_their_mass_alone": 15, "by_their_bonds_alone": 3.2, "in_the_pure_crystal": 9.0}, "6 THz": {"by_the_defects": 680, "by_their_mass_alone": 660, "by_their_bonds_alone": 26, "in_the_pure_crystal": 19}, "8 THz": {"by_the_defects": 220, "by_their_mass_alone": 250, "by_their_bonds_alone": 230, "in_the_pure_crystal": 27}, "12 THz": {"by_the_defects": 230, "by_their_mass_alone": 66, "by_their_bonds_alone": 220, "in_the_pure_crystal": 39}, "16 THz": {"by_the_defects": 180, "by_their_mass_alone": 57, "by_their_bonds_alone": 180, "in_the_pure_crystal": 69}}}, "lowest_resonance": {"frequency_THz": 5.3}, "the_guest's_neighbours": [{"to": "3 N", "distance_Å": 1.93, "stretching_constant_eV_per_Å2": 24.5}, {"to": "1 N", "distance_Å": 2.0, "stretching_constant_eV_per_Å2": 17.1}], "B's_neighbours_in_the_pure_crystal": [{"to": "4 N", "distance_Å": 1.56, "stretching_constant_eV_per_Å2": 9.3}], "principal_stiffnesses_against_moving_that_atom_alone_eV_per_Å2": {"Sb": [34.3, 51.4, 51.4], "B in the pure crystal": [33.1, 33.1, 33.1]}}, "HSE06": {"mean_conductivity_at_300_K_W_per_m_K": {"pure": 879, "1e17 per cm³": 869, "1e18 per cm³": 810, "1e19 per cm³": 571, "1e20 per cm³": 220, "1e21 per cm³": 58.6}, "defects_per_cm3_that_lower_it_by": {"a tenth": 1.4e+18, "half": 2.3e+19}, "with_1e20_defects_per_cm3": {"fall_at_300_K_percent": 75, "added_thermal_resistivity_at_300_K_m_K_per_kW": 3.4, "conductivity_at_300_K_with_part_of_the_scattering_W_per_m_K": {"the change of mass alone": 339, "the change of the bonds alone": 315}, "other_conductivities_W_per_m_K": {"at 200 K": {"pure": 1720, "with_defects": 292}, "at 400 K": {"pure": 651, "with_defects": 209}, "at 600 K": {"pure": 460, "with_defects": 195}, "with boundaries that limit free paths to 20 nm, at 300 K": {"pure": 69.4, "with_defects": 49.8}, "with boundaries that limit free paths to 100 nm, at 300 K": {"pure": 226, "with_defects": 101}, "with boundaries that limit free paths to 1000 nm, at 300 K": {"pure": 579, "with_defects": 146}}, "below_which_half_of_the_heat_is_carried_by_relaxation_times_at_300_K": {"frequency_THz": {"pure": 11}, "free_path_nm": {"pure": 310}}, "mean_scattering_rates_of_phonons_at_300_K_per_ns": {"3 THz": {"by_the_defects": 3.8, "by_their_mass_alone": 2.6, "by_their_bonds_alone": 0.64, "in_the_pure_crystal": 4.7}, "4 THz": {"by_the_defects": 24, "by_their_mass_alone": 13, "by_their_bonds_alone": 2.2, "in_the_pure_crystal": 8.4}, "6 THz": {"by_the_defects": 820, "by_their_mass_alone": 560, "by_their_bonds_alone": 16, "in_the_pure_crystal": 16}, "8 THz": {"by_the_defects": 170, "by_their_mass_alone": 280, "by_their_bonds_alone": 96, "in_the_pure_crystal": 23}, "12 THz": {"by_the_defects": 240, "by_their_mass_alone": 69, "by_their_bonds_alone": 230, "in_the_pure_crystal": 35}, "16 THz": {"by_the_defects": 180, "by_their_mass_alone": 58, "by_their_bonds_alone": 180, "in_the_pure_crystal": 65}}}, "lowest_resonance": {"frequency_THz": 5.5}, "the_guest's_neighbours": [{"to": "3 N", "distance_Å": 1.9, "stretching_constant_eV_per_Å2": 28.0}, {"to": "1 N", "distance_Å": 1.98, "stretching_constant_eV_per_Å2": 17.8}], "B's_neighbours_in_the_pure_crystal": [{"to": "4 N", "distance_Å": 1.56, "stretching_constant_eV_per_Å2": 10.5}], "principal_stiffnesses_against_moving_that_atom_alone_eV_per_Å2": {"Sb": [36.4, 53.4, 53.4], "B in the pure crystal": [34.8, 34.8, 34.8]}}, "PBEsol": {"mean_conductivity_at_300_K_W_per_m_K": {"pure": 844, "1e17 per cm³": 836, "1e18 per cm³": 785, "1e19 per cm³": 568, "1e20 per cm³": 219, "1e21 per cm³": 57.7}, "defects_per_cm3_that_lower_it_by": {"a tenth": 1.6e+18, "half": 2.5e+19}, "with_1e20_defects_per_cm3": {"fall_at_300_K_percent": 74, "added_thermal_resistivity_at_300_K_m_K_per_kW": 3.4, "conductivity_at_300_K_with_part_of_the_scattering_W_per_m_K": {"the change of mass alone": 330, "the change of the bonds alone": 319}, "other_conductivities_W_per_m_K": {"at 200 K": {"pure": 1640, "with_defects": 289}, "at 400 K": {"pure": 626, "with_defects": 207}, "at 600 K": {"pure": 436, "with_defects": 190}, "with boundaries that limit free paths to 20 nm, at 300 K": {"pure": 69.5, "with_defects": 50.2}, "with boundaries that limit free paths to 100 nm, at 300 K": {"pure": 225, "with_defects": 103}, "with boundaries that limit free paths to 1000 nm, at 300 K": {"pure": 566, "with_defects": 149}}, "below_which_half_of_the_heat_is_carried_by_relaxation_times_at_300_K": {"frequency_THz": {"pure": 11}, "free_path_nm": {"pure": 290}}, "mean_scattering_rates_of_phonons_at_300_K_per_ns": {"3 THz": {"by_the_defects": 4.4, "by_their_mass_alone": 3.0, "by_their_bonds_alone": 0.62, "in_the_pure_crystal": 5.2}, "4 THz": {"by_the_defects": 30, "by_their_mass_alone": 16, "by_their_bonds_alone": 2.1, "in_the_pure_crystal": 9.2}, "6 THz": {"by_the_defects": 680, "by_their_mass_alone": 700, "by_their_bonds_alone": 14, "in_the_pure_crystal": 17}, "8 THz": {"by_the_defects": 130, "by_their_mass_alone": 230, "by_their_bonds_alone": 68, "in_the_pure_crystal": 23}, "12 THz": {"by_the_defects": 230, "by_their_mass_alone": 64, "by_their_bonds_alone": 260, "in_the_pure_crystal": 37}, "16 THz": {"by_the_defects": 180, "by_their_mass_alone": 60, "by_their_bonds_alone": 170, "in_the_pure_crystal": 69}}}, "lowest_resonance": {"frequency_THz": 5.4}, "the_guest's_neighbours": [{"to": "3 N", "distance_Å": 1.92, "stretching_constant_eV_per_Å2": 25.9}, {"to": "1 N", "distance_Å": 1.99, "stretching_constant_eV_per_Å2": 17.4}], "B's_neighbours_in_the_pure_crystal": [{"to": "4 N", "distance_Å": 1.56, "stretching_constant_eV_per_Å2": 10.0}], "principal_stiffnesses_against_moving_that_atom_alone_eV_per_Å2": {"Sb": [32.9, 49.4, 49.4], "B in the pure crystal": [33.0, 33.0, 33.0]}}}, "agreement": "At 300 K, 1e20 of these defects per cm³ lower the mean conductivity by 75% in r²SCAN, 75% in HSE06 and 74% in PBEsol. So the methods agree closely on the added resistivity, whose largest value is 1.12 times the smallest. Beside that of the B that it replaces, the guest's mean stiffness is 38% higher in r²SCAN, 37% higher in HSE06 and 33% higher in PBEsol. In every method the changes of mass and of the bonds scatter about equally. The lowest resonance is at 5.3 THz in r²SCAN, 5.5 THz in HSE06 and 5.4 THz in PBEsol.", "structure": {"host": {"cell_in_Å": {"r²SCAN": {"a": 3.613}, "HSE06": {"a": 3.597}, "PBEsol": {"a": 3.607}}, "sites_in_r²SCAN": [["B", "4a", 0.0, 0.0, 0.0], ["N", "4c", 0.25, 0.25, 0.25]], "starting_structure": "a measured one from the Crystallography Open Database"}, "the_guest's_place_in_r²SCAN_as_fractions_of_the_cell": [0.954, 0.046, 0.046], "nearby_atoms_in_r²SCAN_in_Å_from_the_guest_with_x_along_a_and_y_in_the_plane_of_a_and_b": [["Sb", 0.0, 0.0, 0.0], ["N", 1.42, 0.92, 0.92], ["N", -0.92, -1.42, 0.92], ["N", -0.92, 0.92, -1.42], ["N", 1.15, -1.15, -1.15], ["B", -1.68, 1.68, -0.19], ["B", -1.68, -0.19, 1.68], ["B", 0.19, 1.68, 1.68], ["B", 2.09, 1.71, -0.14], ["B", 0.14, 1.71, -2.09], ["B", -1.71, -2.09, -0.14], ["B", -1.71, -0.14, -2.09], ["B", 2.09, -0.14, 1.71], ["B", 0.14, -2.09, 1.71], ["N", -2.58, 0.73, 0.73], ["N", -0.73, 2.57, 0.73], ["N", -0.73, 0.73, 2.58]]}, "notes": {"on all the methods": ["These values are for this defect alone, spread at random, with no clusters or precipitates. The higher concentrations may be far more than the crystal can dissolve.", "Spin–orbit coupling is left out.", "In r²SCAN, the added resistivity at 1e20 per cm³ changes by 2.2% without the finest mesh of wavevectors, by relaxation times, and by 0.23% if the second neighbours' own force constants come from the strain alone.", "In the small supercell, one k-point leaves a force of up to 0.16 eV/Å in r²SCAN on the structure that was relaxed with several. So the defect feels its periodic images strongly there, and the other methods' differences from r²SCAN are less sure.", "The pure crystal's own force constants and scattering rates were calculated once beforehand, in 86 core-hours, which the runs below leave out."]}, "run_times": ["r²SCAN relaxation in VASP (64 atoms): 279 s on 32 vCPUs (AMD EPYC).", "r²SCAN relaxation in VASP, 2 runs (64 to 216 atoms): 28 to 1,225 s each on 16 vCPUs (AMD EPYC, Intel Xeon).", "r²SCAN force constants in VASP, 4 runs (64 to 216 atoms): 747 to 2,189 s each on 16 vCPUs (AMD EPYC, Intel Xeon).", "the change in the force constants, and the supercell's stability, 4 runs: 2 s each on 4 vCPUs (AMD EPYC, Intel Xeon).", "the T-matrix, and the Boltzmann equation in phono3py, 3 runs: 282 to 368 s each on 16 vCPUs (AMD EPYC, Intel Xeon).", "the scattering's phase shifts, for any resonances, 3 runs: 87 to 115 s each on 16 vCPUs (AMD EPYC, Intel Xeon).", "HSE06 relaxation in VASP (64 atoms): 200 s on 16 vCPUs (AMD EPYC).", "HSE06 force constants in VASP (64 atoms): 1,506 s on 16 vCPUs (AMD EPYC).", "PBEsol relaxation in VASP (64 atoms): 44 s on 16 vCPUs (AMD EPYC).", "PBEsol force constants in VASP (64 atoms): 213 s on 16 vCPUs (Intel Xeon)."]}